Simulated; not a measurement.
{"guest": "W", "face": "RhAl(110)", "about": "W in place of Al, from the face inwards. That bears on whether it gathers at the face of a growing film of RhAl, or is buried in it. The face was cut from the crystal with a = 2.99 Å, with Al and Rh outermost.", "method": "Plane-wave PAW DFT in VASP 6.6.1, with its usual datasets at 450 eV. rev-vdW-DF2 made the structures, from the proposals of the learned potential PET-MAD. RPBE, BEEF-vdW and r²SCAN+rVV10 are single points on those, with all lengths scaled to each one's own lattice. The face is an ideal one, in a small cell with no other defect, and energies are electronic unless they say otherwise. The slab is Al36Rh36, 10.7 Å thick with its lowest 24 atoms held, in a cell of 0.76 nm² by 24.1 Å. Its k-mesh is 3×3 for structures and 4×4 shifted for energies, which are extrapolated from a Gaussian smearing of 0.2 eV, and have a dipole correction. The slab's runs have no spin, and each state was tested for a magnet from one start in rev-vdW-DF2. Against rev-vdW-DF2's, lengths are +1.1% in RPBE, +0.7% in BEEF-vdW, -0.5% in r²SCAN+rVV10. The guest is counted from solid W, and the atom that it replaces from solid Al, which needn't be in equilibrium with this compound.", "search": "One Al atom was replaced in each of 3 of its planes. At each site, PET-MAD relaxed 32 starts up to 1.5 Å off the site, and DFT the lowest one or two that stayed within 2.4 Å of it and left the other atoms on theirs. Any structure in which whole planes of the film had slid was set aside, even if lower, since these values are for the unfaulted film. The guest may be lower between the atoms, on top of the face, or where a neighbour has filled the site, none of which is sought here, and nor is any barrier.", "known_errors": ["Our check against measurements, mostly quoted ones, had only lone atoms in pure metals, with no halogen and only two on a lattice site. It added the interstitials' zero-point energies. For the deepest H's energy against the enthalpy of solution in the bulk, in 14 cases (H), rev-vdW-DF2 was off by a mean 0.11 eV (24% of their mean size), and by 21% in the changes between them, which met our mark. The first figure is 42% in RPBE, 52% in BEEF-vdW and 23% in r²SCAN+rVV10. For the face's state against the deepest, beside the enthalpy of segregation, in 15 cases (C, S, Si and H), rev-vdW-DF2 was off by a mean 0.29 eV (23% of their mean size), and by 56% in the changes between them, which missed our mark. The first figure is 25% in RPBE, 25% in BEEF-vdW and 30% in r²SCAN+rVV10. Those on a lattice site were off by 0.70 eV (50%) and 0.75 eV (79%), against measurements that we had marked beforehand as weak.", "In random samples, the differences between a case's states and tops moved by a mean 0.01 eV (1% of their mean size) and at most 0.10 eV, in 174 cases, with two more k-points each way in rev-vdW-DF2. Lone atoms' formation energies then moved by a mean 0.01 eV (1% of their mean size) and at most 0.14 eV, in 171 cases. The Bader charges' grid wasn't tested.", "Our DFT code, a second code with its own datasets, differed on the energies between states and tops by a mean 0.02 eV (1% of their mean size) and at most 0.14 eV, in 122 cases, and in r²SCAN+rVV10 by a mean 0.02 eV (1% of their mean size) and at most 0.15 eV, in 122 cases. It didn't repeat the formation energies.", "On lattice sites, a larger slab moved those differences in rev-vdW-DF2 by a mean 0.11 eV (13% of their mean size) and at most 0.53 eV, in 18 cases, and the formation energies by a mean 0.09 eV (5% of their mean size) and at most 0.59 eV, in 20 cases.", "Between the atoms, a larger slab moved those differences in rev-vdW-DF2 by a mean 0.08 eV (4% of their mean size) and at most 0.37 eV, in 9 cases, and the formation energies by a mean 0.05 eV (4% of their mean size) and at most 0.20 eV, in 9 cases.", "With three times the starts, on the same potential, 1 of 119 states and 1 of 15 tops were new or over 0.05 eV lower."], "sites": [{"site_under_the_outermost_atoms_Å": 0.0, "the_guest_lies": "in the site", "formation_energy_eV": {"rev-vdW-DF2": 3.04, "RPBE": 2.95, "BEEF-vdW": 3.11, "r²SCAN+rVV10": 3.21, "range": "0.26 eV, 8% of their mean size", "signs": "agree"}, "energy_over_that_at_4.3_Å_eV": {"rev-vdW-DF2": -0.28, "RPBE": -0.29, "BEEF-vdW": -0.28, "r²SCAN+rVV10": -0.41, "range": "0.13 eV, 41% of their mean size", "signs": "agree"}, "in_rev-vdW-DF2": {"move_off_the_site_Å": 0.1, "height_over_the_clean_face's_outermost_atoms_Å": -0.1, "nearest_neighbours_Å": {"Rh": [2.58, 2.58, 2.58, 2.58, 2.6, 2.6], "Al": [3.0, 3.0, 3.0, 3.0]}, "bader_charge_e": 0.73, "largest_move_of_a_film_atom_Å": 0.11, "it_and_its_neighbours_Å": "W 0.00 0.00 -0.10; Rh 1.48 2.11 -0.18; Rh -1.48 -2.11 -0.18; Rh -2.48 0.70 -0.18; Rh 2.48 -0.70 -0.18; Rh -0.50 1.41 -2.22; Rh 0.50 -1.41 -2.22; Al 2.02 0.71 -2.20; Al -2.02 -0.71 -2.20; Al 1.00 -2.82 0.11; Al -1.00 2.82 0.11"}}, {"site_under_the_outermost_atoms_Å": 2.2, "the_guest_lies": "in the site", "formation_energy_eV": {"rev-vdW-DF2": 2.67, "RPBE": 2.62, "BEEF-vdW": 2.78, "r²SCAN+rVV10": 2.9, "range": "0.28 eV, 10% of their mean size", "signs": "agree"}, "energy_over_that_at_4.3_Å_eV": {"rev-vdW-DF2": -0.66, "RPBE": -0.63, "BEEF-vdW": -0.61, "r²SCAN+rVV10": -0.72, "range": "0.11 eV, 17% of their mean size", "signs": "agree"}, "in_rev-vdW-DF2": {"move_off_the_site_Å": 0.13, "height_over_the_clean_face's_outermost_atoms_Å": -2.05, "nearest_neighbours_Å": {"Rh": [2.47, 2.47, 2.59, 2.59, 2.59, 2.59, 2.72, 2.72]}, "bader_charge_e": 0.96, "largest_move_of_a_film_atom_Å": 0.11, "it_and_its_neighbours_Å": "W 0.00 0.00 -2.05; Rh 0.51 -1.44 -0.11; Rh -0.51 1.44 -0.11; Rh 1.48 2.11 -2.23; Rh -1.48 -2.11 -2.23; Rh 2.49 -0.71 -2.24; Rh -2.49 0.71 -2.24; Rh 0.50 -1.41 -4.32; Rh -0.50 1.41 -4.32"}}, {"site_under_the_outermost_atoms_Å": 4.3, "the_guest_lies": "in the site", "formation_energy_eV": {"rev-vdW-DF2": 3.32, "RPBE": 3.25, "BEEF-vdW": 3.39, "r²SCAN+rVV10": 3.62, "range": "0.37 eV, 11% of their mean size", "signs": "agree"}, "in_rev-vdW-DF2": {"move_off_the_site_Å": 0.06, "height_over_the_clean_face's_outermost_atoms_Å": -4.25, "nearest_neighbours_Å": {"Rh": [2.54, 2.54, 2.59, 2.59, 2.59, 2.59, 2.63, 2.63], "Al": [3.01, 3.01, 3.02, 3.02, 3.06, 3.06]}, "bader_charge_e": 0.92, "largest_move_of_a_film_atom_Å": 0.12, "it_and_its_neighbours_Å": "W 0.00 0.00 -4.25; Rh -0.51 1.43 -2.21; Rh 0.51 -1.43 -2.21; Rh 1.49 2.12 -4.31; Rh -1.49 -2.12 -4.31; Rh -2.49 0.71 -4.32; Rh 2.49 -0.71 -4.32; Rh 0.50 -1.41 -6.42; Rh -0.50 1.41 -6.42; Al 2.01 0.71 -2.12; Al -2.01 -0.71 -2.12; Al 1.01 -2.85 -4.29; Al -1.01 2.85 -4.29; Al 2.00 0.71 -6.45; Al -2.00 -0.71 -6.45"}}], "run_times": ["rev-vdW-DF2 single points on a crystal at several volumes in VASP, 3 runs (1 to 2 atoms): 364 to 419 s each on 16 vCPUs (AMD EPYC).", "RPBE single points on a crystal at several volumes in VASP, 3 runs (1 to 2 atoms): 19 to 27 s each on 16 vCPUs (AMD EPYC).", "BEEF-vdW single points on a crystal at several volumes in VASP, 3 runs (1 to 2 atoms): 228 to 402 s each on 16 vCPUs (AMD EPYC, Intel Xeon).", "r²SCAN+rVV10 single points on a crystal at several volumes in VASP, 3 runs (1 to 2 atoms): 94 to 111 s each on 16 vCPUs (AMD EPYC).", "a search with the learned potential PET-MAD, 4 runs (72 atoms): 39 to 55 s each on 16 vCPUs (AMD EPYC, Intel Xeon).", "rev-vdW-DF2 relaxation of a slab in VASP, with the learned potential PET-MAD choosing the steps, 5 runs (72 atoms): 700 to 1,335 s each on 16 vCPUs (AMD EPYC, Intel Xeon).", "rev-vdW-DF2 single point on a slab in VASP, with Bader's charges by critic2, 4 runs (72 atoms): 408 to 919 s each on 16 vCPUs (AMD EPYC, Intel Xeon).", "RPBE, BEEF-vdW and r²SCAN+rVV10 single points on a slab in VASP, 4 runs (72 atoms): 2,195 to 3,709 s each on 16 vCPUs (AMD EPYC, Intel Xeon).", "rev-vdW-DF2 test for spin in VASP, 4 runs (72 atoms): 2,906 to 9,857 s each on 16 vCPUs (AMD EPYC, Intel Xeon)."]}